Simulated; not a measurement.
{"formula": "Sc6MgHf", "space_group": "P4/mmm", "property": "a calculation that gave no result", "of": {"calculation": "magnetocrystalline anisotropy", "settings": {"functional": "r2SCAN", "self-consistent": false}}, "method": {"name": "magnetocrystalline anisotropy, for the crystal as relaxed in r²SCAN", "program": "dft"}, "caution": "The crystal's structure or ground state is in some doubt; see the notes after the results.", "structure": {"cell": {"a": 4.613, "c": 9.113}, "sites": [["Sc", "1a", 0, 0, 0], ["Sc", "1b", 0, 0, 0.5], ["Sc", "4i", 0, 0.5, 0.258], ["Mg", "1c", 0.5, 0.5, 0], ["Hf", "1d", 0.5, 0.5, 0.5]], "relaxed_in": "r²SCAN", "starting_structure": "a calculated one from the Alexandria database"}, "ground_state": {"method": "r²SCAN", "program": "dft", "energy_above_hull_meV_per_atom": 75, "magnetic_order": "ferromagnetic", "kind_of_order_is_decided_in_this_method": false}, "notes_on_the_results": {"notes": ["The anisotropy is not settled, since the spins' response to spin–orbit coupling could not be solved.", "The remaining notes are on the crystal's structure and ground state.", "The magnetic order is undecided, since no other order was obtained on this structure. DFT often gives a metal weak moments that the real one lacks, so this one's may not be real.", "A distortion to a lower symmetry shifts atoms by up to 0.03 Å, which is averaged out in the structure that is given."]}, "run_times": {"this_calculation": ["r²SCAN single point with force-theorem magnetic anisotropy, stopped by an error (16 atoms, 98 k-points, spin-polarised): 85 s on 16 vCPUs (AMD EPYC)."]}}